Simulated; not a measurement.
{"formula": "Ga2ZrF6", "space_group": "C2/m", "property": "band gap under pressure", "method": {"name": "r²SCAN+rVV10, from cells of slightly less and more volume with the shape and atoms relaxed, at 0 K", "program": "dft", "known_error": "In our tests of r²SCAN on nine mostly stiff crystals without moments, the gap's dE/d ln V was on average 1.0 eV from the measured one and its dE/dP 7 meV per GPa, though a soft crystal's error per GPa can be many times that."}, "notes": ["Its molecules, chains or layers are only weakly bound to one another, so the modulus, and any slope per GPa, is rough.", "The remaining notes are on the crystal's structure and ground state.", "The gap of a halide in r²SCAN+rVV10 is typically 25 to 35% too narrow, by our tests."], "caution": "Some of these results are doubtful; see the notes after them.", "values": {"gap_slope_with_pressure_meV_per_GPa": 413, "gap_slope_with_log_volume_eV": -2.72, "least_direct_gap_slope_with_log_volume_eV": null, "hydrostatic_bulk_modulus_GPa": 6.6}, "structure": {"cell": {"a": 9.456, "b": 5.629, "c": 5.795, "beta": 89.65}, "sites": [["Ga", "4i", 0.342, 0, 0.4289], ["Zr", "2a", 0, 0, 0], ["F", "4i", 0.135, 0, 0.2667], ["F", "8j", 0.1139, 0.2543, 0.8385]], "relaxed_in": "r²SCAN+rVV10", "starting_structure": "a calculated one from the Alexandria database"}, "ground_state": {"method": "r²SCAN+rVV10", "program": "dft", "energy_above_hull_meV_per_atom": 177, "band_gap_eV": 2.27, "magnetic_order": "none"}, "notes_on_the_results": {"notes": ["With 2% less and more volume (steps of 0.02 in ln V), and the shape and atoms relaxed, the pressure changes by +0.14 and −0.12 GPa, which is a bulk modulus of 6.6 GPa. Each 1% of volume changes a by 0.10%, b by −0.11% and c by 1.01%, and the angles too.", "The r²SCAN+rVV10 gap changes by +58 meV when squeezed and by −51 meV when stretched, so dE/d ln V is −2.72 eV and dE/dP is 413.3 meV per GPa.", "The least direct gap changes by −3 meV when squeezed and by +15 meV when stretched. Those make no single slope. The squeezed side alone gives a dE/d ln V of 0.15 eV and the stretched side 0.75, and neither counts as a result.", "A small strain leads to a lower energy, so the structure may be unstable, and these results are for it with its symmetry kept."]}, "run_times": {"this_property": ["r²SCAN+rVV10 relaxation in a fixed cell, 9 runs (9 atoms, 240 k-points): from 7 s (1 step) to 16 s (5 steps) on 16 vCPUs (AMD EPYC), summing to 1.7 min.", "r²SCAN+rVV10 single point with band energies, 3 runs (9 atoms, 60 k-points, bands at 78 k-points): 8 to 9 s each on 4 vCPUs (AMD EPYC), summing to 25 s.", "Together these used 29 vCPU-minutes."]}}